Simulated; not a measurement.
{"series": "A molecule breaks one of a surface atom's bonds (the proton's relay: a group of the surface; the surface: β-Si₃N₄(0001) with 6.0 OH and 6.0 NH per nm²; the site: 1; the bond: to *NH (a back bond); the atom's end groups: (OH); the atom's bonds to the solid: 3)", "what_changes": "the etchant", "about": "These values are gathered from the members' own records, and the series may have further members that aren't given here. A pair of members is compared in the methods that have both. The methods disagree on it if two put it in opposite orders, each by more than any stated margin, and it's otherwise too close to tell if one is within that margin. Signs are counted likewise. A percentage is null where the mean size is within the margin. Agreement between methods doesn't show that they're right.", "quantities": [{"quantity": "the barrier from the lowest earlier minimum on the surface to the saddle, in eV", "methods_and_checks": ["Plane-wave PAW DFT on slabs in VASP 6.6.1, with no zero-point terms. A learned potential proposed the structures, r²SCAN+rVV10 converged them, and any other method is a single point on those. Where 17 saddles from the same search were set against experiments, mostly for small molecules on silicon and metals, r²SCAN+rVV10's energy from the gas was off by 0.38 eV on average (70% of their mean size), and too low in 16. Against seven measured activation energies of eliminations from silanes, halodisilanes and germanes in the gas, r²SCAN+rVV10 with zero-point terms was off by 0.18 eV on average (8%), and missed our mark on the changes between like reactions (0.28 eV off, or about 100% of their mean size). On those molecules ωB97M-V (7%) and CCSD(T) (5%) met our marks. The highest step of one atom's removal didn't predict the measured activation energies of eight whole etches of Si and SiO₂, and missed our mark. Three of those, all by halogens or their atoms, had a stage for which no path to a stable product was found, and the other five were off by 0.8 eV on average (about 80%). These checks, and any counts of repeated searches, are from calculations in our DFT code, another code. The quickest 26 of 28 steps that were searched afresh in both codes had the same sort of outcome, though in one a search found only a part of the path. Their r²SCAN+rVV10 barriers and other energies differed by a mean 0.018 eV (under 2%), and by at most 0.05 eV but for two reaction energies (0.13 and 0.28 eV), whose searches probably found different products. The other 2 weren't compared. RPBE has no dispersion term, so can put a state that dispersion binds, as it does a large adsorbed molecule, far too high. The methods' agreement is therefore also counted without it. A value “on a cluster” is a hybrid's on the slab, corrected to the named method on a cluster that is cut from it, and so isn't independent of that hybrid's."], "members": [{"member": "HF", "note": "Its own record lists a doubt. The bond may stay as a dative one, so this is an addition across it.", "r²SCAN+rVV10": 1.06, "CCSD(T) on a cluster": 1.14, "HSE06-D3(BJ)": 1.18, "rev-vdW-DF2": 1.04, "RPBE": 1.33, "ωB97M-V on a cluster": 1.05}, {"member": "H₂O", "note": "Its own record lists a doubt. The bond may stay as a dative one, so this is an addition across it.", "r²SCAN+rVV10": 1.81, "CCSD(T) on a cluster": 1.99, "HSE06-D3(BJ)": 1.89, "rev-vdW-DF2": 1.71, "RPBE": 2.17, "ωB97M-V on a cluster": 1.96}], "agreement": {"margin": 0.03, "all methods but CCSD(T) on a cluster and RPBE and ωB97M-V on a cluster": {"on_each_member's_sign": {"agree": 2, "disagree": 0}, "on_each_pair's_order": {"agree": 1, "disagree": 0}}, "all methods": {"on_each_member's_sign": {"agree": 2, "disagree": 0}, "on_each_pair's_order": {"agree": 1, "disagree": 0}}, "HSE06-D3(BJ) against r²SCAN+rVV10": {"on_each_member's_sign": {"agree": 2, "disagree": 0}, "on_each_pair's_order": {"agree": 1, "disagree": 0}, "mean_difference": 0.1, "mean_absolute_difference_as_percent_of_the_mean_size": 7.0, "mean_absolute_difference_in_changes_between_members_as_percent_of_their_mean_size": 5.3}, "rev-vdW-DF2 against r²SCAN+rVV10": {"on_each_member's_sign": {"agree": 2, "disagree": 0}, "on_each_pair's_order": {"agree": 1, "disagree": 0}, "mean_difference": -0.06, "mean_absolute_difference_as_percent_of_the_mean_size": 4.2, "mean_absolute_difference_in_changes_between_members_as_percent_of_their_mean_size": 10.7}, "CCSD(T) on a cluster against r²SCAN+rVV10": {"on_each_member's_sign": {"agree": 2, "disagree": 0}, "on_each_pair's_order": {"agree": 1, "disagree": 0}, "mean_difference": 0.13, "mean_absolute_difference_as_percent_of_the_mean_size": 9.1, "mean_absolute_difference_in_changes_between_members_as_percent_of_their_mean_size": 13.3}, "RPBE against r²SCAN+rVV10": {"on_each_member's_sign": {"agree": 2, "disagree": 0}, "on_each_pair's_order": {"agree": 1, "disagree": 0}, "mean_difference": 0.315, "mean_absolute_difference_as_percent_of_the_mean_size": 22.0, "mean_absolute_difference_in_changes_between_members_as_percent_of_their_mean_size": 12.0}, "ωB97M-V on a cluster against r²SCAN+rVV10": {"on_each_member's_sign": {"agree": 2, "disagree": 0}, "on_each_pair's_order": {"agree": 1, "disagree": 0}, "mean_difference": 0.07, "mean_absolute_difference_as_percent_of_the_mean_size": 5.6, "mean_absolute_difference_in_changes_between_members_as_percent_of_their_mean_size": 21.3}}}, {"quantity": "the largest rise on the whole way from the reactants to the products, any desorption included, in eV", "methods_and_checks": ["Plane-wave PAW DFT on slabs in VASP 6.6.1, with no zero-point terms. A learned potential proposed the structures, r²SCAN+rVV10 converged them, and any other method is a single point on those. Where 17 saddles from the same search were set against experiments, mostly for small molecules on silicon and metals, r²SCAN+rVV10's energy from the gas was off by 0.38 eV on average (70% of their mean size), and too low in 16. Against seven measured activation energies of eliminations from silanes, halodisilanes and germanes in the gas, r²SCAN+rVV10 with zero-point terms was off by 0.18 eV on average (8%), and missed our mark on the changes between like reactions (0.28 eV off, or about 100% of their mean size). On those molecules ωB97M-V (7%) and CCSD(T) (5%) met our marks. The highest step of one atom's removal didn't predict the measured activation energies of eight whole etches of Si and SiO₂, and missed our mark. Three of those, all by halogens or their atoms, had a stage for which no path to a stable product was found, and the other five were off by 0.8 eV on average (about 80%). These checks, and any counts of repeated searches, are from calculations in our DFT code, another code. The quickest 26 of 28 steps that were searched afresh in both codes had the same sort of outcome, though in one a search found only a part of the path. Their r²SCAN+rVV10 barriers and other energies differed by a mean 0.018 eV (under 2%), and by at most 0.05 eV but for two reaction energies (0.13 and 0.28 eV), whose searches probably found different products. The other 2 weren't compared. RPBE has no dispersion term, so can put a state that dispersion binds, as it does a large adsorbed molecule, far too high. The methods' agreement is therefore also counted without it. A value “on a cluster” is a hybrid's on the slab, corrected to the named method on a cluster that is cut from it, and so isn't independent of that hybrid's."], "members": [{"member": "HF", "note": "Its own record lists a doubt. The bond may stay as a dative one, so this is an addition across it.", "r²SCAN+rVV10": 1.06, "CCSD(T) on a cluster": 1.14, "HSE06-D3(BJ)": 1.18, "rev-vdW-DF2": 1.04, "RPBE": 1.33, "ωB97M-V on a cluster": 1.05}, {"member": "H₂O", "note": "Its own record lists a doubt. The bond may stay as a dative one, so this is an addition across it.", "r²SCAN+rVV10": 1.81, "CCSD(T) on a cluster": 1.99, "HSE06-D3(BJ)": 1.89, "rev-vdW-DF2": 1.71, "RPBE": 2.17, "ωB97M-V on a cluster": 1.96}], "agreement": {"margin": 0.03, "all methods but CCSD(T) on a cluster and RPBE and ωB97M-V on a cluster": {"on_each_member's_sign": {"agree": 2, "disagree": 0}, "on_each_pair's_order": {"agree": 1, "disagree": 0}}, "all methods": {"on_each_member's_sign": {"agree": 2, "disagree": 0}, "on_each_pair's_order": {"agree": 1, "disagree": 0}}, "HSE06-D3(BJ) against r²SCAN+rVV10": {"on_each_member's_sign": {"agree": 2, "disagree": 0}, "on_each_pair's_order": {"agree": 1, "disagree": 0}, "mean_difference": 0.1, "mean_absolute_difference_as_percent_of_the_mean_size": 7.0, "mean_absolute_difference_in_changes_between_members_as_percent_of_their_mean_size": 5.3}, "rev-vdW-DF2 against r²SCAN+rVV10": {"on_each_member's_sign": {"agree": 2, "disagree": 0}, "on_each_pair's_order": {"agree": 1, "disagree": 0}, "mean_difference": -0.06, "mean_absolute_difference_as_percent_of_the_mean_size": 4.2, "mean_absolute_difference_in_changes_between_members_as_percent_of_their_mean_size": 10.7}, "CCSD(T) on a cluster against r²SCAN+rVV10": {"on_each_member's_sign": {"agree": 2, "disagree": 0}, "on_each_pair's_order": {"agree": 1, "disagree": 0}, "mean_difference": 0.13, "mean_absolute_difference_as_percent_of_the_mean_size": 9.1, "mean_absolute_difference_in_changes_between_members_as_percent_of_their_mean_size": 13.3}, "RPBE against r²SCAN+rVV10": {"on_each_member's_sign": {"agree": 2, "disagree": 0}, "on_each_pair's_order": {"agree": 1, "disagree": 0}, "mean_difference": 0.315, "mean_absolute_difference_as_percent_of_the_mean_size": 22.0, "mean_absolute_difference_in_changes_between_members_as_percent_of_their_mean_size": 12.0}, "ωB97M-V on a cluster against r²SCAN+rVV10": {"on_each_member's_sign": {"agree": 2, "disagree": 0}, "on_each_pair's_order": {"agree": 1, "disagree": 0}, "mean_difference": 0.07, "mean_absolute_difference_as_percent_of_the_mean_size": 5.6, "mean_absolute_difference_in_changes_between_members_as_percent_of_their_mean_size": 21.3}}}, {"quantity": "the saddle's energy from the gas, in eV", "methods_and_checks": ["Plane-wave PAW DFT on slabs in VASP 6.6.1, with no zero-point terms. A learned potential proposed the structures, r²SCAN+rVV10 converged them, and any other method is a single point on those. Where 17 saddles from the same search were set against experiments, mostly for small molecules on silicon and metals, r²SCAN+rVV10's energy from the gas was off by 0.38 eV on average (70% of their mean size), and too low in 16. Against seven measured activation energies of eliminations from silanes, halodisilanes and germanes in the gas, r²SCAN+rVV10 with zero-point terms was off by 0.18 eV on average (8%), and missed our mark on the changes between like reactions (0.28 eV off, or about 100% of their mean size). On those molecules ωB97M-V (7%) and CCSD(T) (5%) met our marks. The highest step of one atom's removal didn't predict the measured activation energies of eight whole etches of Si and SiO₂, and missed our mark. Three of those, all by halogens or their atoms, had a stage for which no path to a stable product was found, and the other five were off by 0.8 eV on average (about 80%). These checks, and any counts of repeated searches, are from calculations in our DFT code, another code. The quickest 26 of 28 steps that were searched afresh in both codes had the same sort of outcome, though in one a search found only a part of the path. Their r²SCAN+rVV10 barriers and other energies differed by a mean 0.018 eV (under 2%), and by at most 0.05 eV but for two reaction energies (0.13 and 0.28 eV), whose searches probably found different products. The other 2 weren't compared. RPBE has no dispersion term, so can put a state that dispersion binds, as it does a large adsorbed molecule, far too high. The methods' agreement is therefore also counted without it. A value “on a cluster” is a hybrid's on the slab, corrected to the named method on a cluster that is cut from it, and so isn't independent of that hybrid's."], "members": [{"member": "HF", "note": "Its own record lists a doubt. The bond may stay as a dative one, so this is an addition across it.", "r²SCAN+rVV10": 0.47, "CCSD(T) on a cluster": 0.75, "HSE06-D3(BJ)": 0.69, "rev-vdW-DF2": 0.53, "RPBE": 1.12, "ωB97M-V on a cluster": 0.62}, {"member": "H₂O", "note": "Its own record lists a doubt. The bond may stay as a dative one, so this is an addition across it.", "r²SCAN+rVV10": 1.17, "CCSD(T) on a cluster": 1.44, "HSE06-D3(BJ)": 1.31, "rev-vdW-DF2": 1.13, "RPBE": 1.94, "ωB97M-V on a cluster": 1.38}], "agreement": {"margin": 0.03, "all methods but CCSD(T) on a cluster and RPBE and ωB97M-V on a cluster": {"on_each_member's_sign": {"agree": 2, "disagree": 0}, "on_each_pair's_order": {"agree": 1, "disagree": 0}}, "all methods": {"on_each_member's_sign": {"agree": 2, "disagree": 0}, "on_each_pair's_order": {"agree": 1, "disagree": 0}}, "HSE06-D3(BJ) against r²SCAN+rVV10": {"on_each_member's_sign": {"agree": 2, "disagree": 0}, "on_each_pair's_order": {"agree": 1, "disagree": 0}, "mean_difference": 0.18, "mean_absolute_difference_as_percent_of_the_mean_size": 22.0, "mean_absolute_difference_in_changes_between_members_as_percent_of_their_mean_size": 11.4}, "rev-vdW-DF2 against r²SCAN+rVV10": {"on_each_member's_sign": {"agree": 2, "disagree": 0}, "on_each_pair's_order": {"agree": 1, "disagree": 0}, "mean_difference": 0.01, "mean_absolute_difference_as_percent_of_the_mean_size": 6.1, "mean_absolute_difference_in_changes_between_members_as_percent_of_their_mean_size": 14.3}, "CCSD(T) on a cluster against r²SCAN+rVV10": {"on_each_member's_sign": {"agree": 2, "disagree": 0}, "on_each_pair's_order": {"agree": 1, "disagree": 0}, "mean_difference": 0.275, "mean_absolute_difference_as_percent_of_the_mean_size": 33.5, "mean_absolute_difference_in_changes_between_members_as_percent_of_their_mean_size": 1.4}, "RPBE against r²SCAN+rVV10": {"on_each_member's_sign": {"agree": 2, "disagree": 0}, "on_each_pair's_order": {"agree": 1, "disagree": 0}, "mean_difference": 0.71, "mean_absolute_difference_as_percent_of_the_mean_size": 86.6, "mean_absolute_difference_in_changes_between_members_as_percent_of_their_mean_size": 17.1}, "ωB97M-V on a cluster against r²SCAN+rVV10": {"on_each_member's_sign": {"agree": 2, "disagree": 0}, "on_each_pair's_order": {"agree": 1, "disagree": 0}, "mean_difference": 0.18, "mean_absolute_difference_as_percent_of_the_mean_size": 22.0, "mean_absolute_difference_in_changes_between_members_as_percent_of_their_mean_size": 8.6}}}, {"quantity": "the adsorption energy, in eV", "methods_and_checks": ["Plane-wave PAW DFT on slabs in VASP 6.6.1, with no zero-point terms. A learned potential proposed the structures, r²SCAN+rVV10 converged them, and any other method is a single point on those. Where 17 saddles from the same search were set against experiments, mostly for small molecules on silicon and metals, r²SCAN+rVV10's energy from the gas was off by 0.38 eV on average (70% of their mean size), and too low in 16. Against seven measured activation energies of eliminations from silanes, halodisilanes and germanes in the gas, r²SCAN+rVV10 with zero-point terms was off by 0.18 eV on average (8%), and missed our mark on the changes between like reactions (0.28 eV off, or about 100% of their mean size). On those molecules ωB97M-V (7%) and CCSD(T) (5%) met our marks. The highest step of one atom's removal didn't predict the measured activation energies of eight whole etches of Si and SiO₂, and missed our mark. Three of those, all by halogens or their atoms, had a stage for which no path to a stable product was found, and the other five were off by 0.8 eV on average (about 80%). These checks, and any counts of repeated searches, are from calculations in our DFT code, another code. The quickest 26 of 28 steps that were searched afresh in both codes had the same sort of outcome, though in one a search found only a part of the path. Their r²SCAN+rVV10 barriers and other energies differed by a mean 0.018 eV (under 2%), and by at most 0.05 eV but for two reaction energies (0.13 and 0.28 eV), whose searches probably found different products. The other 2 weren't compared. RPBE has no dispersion term, so can put a state that dispersion binds, as it does a large adsorbed molecule, far too high. The methods' agreement is therefore also counted without it. A value “on a cluster” is a hybrid's on the slab, corrected to the named method on a cluster that is cut from it, and so isn't independent of that hybrid's."], "members": [{"member": "HF", "note": "Its own record lists a doubt. The bond may stay as a dative one, so this is an addition across it.", "r²SCAN+rVV10": -0.59, "CCSD(T) on a cluster": -0.39, "HSE06-D3(BJ)": -0.49, "rev-vdW-DF2": -0.51, "RPBE": -0.21, "ωB97M-V on a cluster": -0.43}, {"member": "H₂O", "note": "Its own record lists a doubt. The bond may stay as a dative one, so this is an addition across it.", "r²SCAN+rVV10": -0.64, "CCSD(T) on a cluster": -0.55, "HSE06-D3(BJ)": -0.58, "rev-vdW-DF2": -0.58, "RPBE": -0.23, "ωB97M-V on a cluster": -0.58}], "agreement": {"margin": 0.03, "all methods but CCSD(T) on a cluster and RPBE and ωB97M-V on a cluster": {"on_each_member's_sign": {"agree": 2, "disagree": 0}, "on_each_pair's_order": {"agree": 1, "disagree": 0}}, "all methods": {"on_each_member's_sign": {"agree": 2, "disagree": 0}, "on_each_pair's_order": {"agree": 0, "disagree": 0, "too_close_to_tell": 1}}, "HSE06-D3(BJ) against r²SCAN+rVV10": {"on_each_member's_sign": {"agree": 2, "disagree": 0}, "on_each_pair's_order": {"agree": 1, "disagree": 0}, "mean_difference": 0.08, "mean_absolute_difference_as_percent_of_the_mean_size": 13.0, "mean_absolute_difference_in_changes_between_members_as_percent_of_their_mean_size": 80.0}, "rev-vdW-DF2 against r²SCAN+rVV10": {"on_each_member's_sign": {"agree": 2, "disagree": 0}, "on_each_pair's_order": {"agree": 1, "disagree": 0}, "mean_difference": 0.07, "mean_absolute_difference_as_percent_of_the_mean_size": 11.4, "mean_absolute_difference_in_changes_between_members_as_percent_of_their_mean_size": 40.0}, "CCSD(T) on a cluster against r²SCAN+rVV10": {"on_each_member's_sign": {"agree": 2, "disagree": 0}, "on_each_pair's_order": {"agree": 1, "disagree": 0}, "mean_difference": 0.145, "mean_absolute_difference_as_percent_of_the_mean_size": 23.6, "mean_absolute_difference_in_changes_between_members_as_percent_of_their_mean_size": 220.0}, "RPBE against r²SCAN+rVV10": {"on_each_member's_sign": {"agree": 2, "disagree": 0}, "on_each_pair's_order": {"agree": 0, "disagree": 0, "too_close_to_tell": 1}, "mean_difference": 0.395, "mean_absolute_difference_as_percent_of_the_mean_size": 64.2, "mean_absolute_difference_in_changes_between_members_as_percent_of_their_mean_size": 60.0}, "ωB97M-V on a cluster against r²SCAN+rVV10": {"on_each_member's_sign": {"agree": 2, "disagree": 0}, "on_each_pair's_order": {"agree": 1, "disagree": 0}, "mean_difference": 0.11, "mean_absolute_difference_as_percent_of_the_mean_size": 17.9, "mean_absolute_difference_in_changes_between_members_as_percent_of_their_mean_size": 200.0}}}, {"quantity": "the reaction energy, in eV", "methods_and_checks": ["Plane-wave PAW DFT on slabs in VASP 6.6.1, with no zero-point terms. A learned potential proposed the structures, r²SCAN+rVV10 converged them, and any other method is a single point on those. Where 17 saddles from the same search were set against experiments, mostly for small molecules on silicon and metals, r²SCAN+rVV10's energy from the gas was off by 0.38 eV on average (70% of their mean size), and too low in 16. Against seven measured activation energies of eliminations from silanes, halodisilanes and germanes in the gas, r²SCAN+rVV10 with zero-point terms was off by 0.18 eV on average (8%), and missed our mark on the changes between like reactions (0.28 eV off, or about 100% of their mean size). On those molecules ωB97M-V (7%) and CCSD(T) (5%) met our marks. The highest step of one atom's removal didn't predict the measured activation energies of eight whole etches of Si and SiO₂, and missed our mark. Three of those, all by halogens or their atoms, had a stage for which no path to a stable product was found, and the other five were off by 0.8 eV on average (about 80%). These checks, and any counts of repeated searches, are from calculations in our DFT code, another code. The quickest 26 of 28 steps that were searched afresh in both codes had the same sort of outcome, though in one a search found only a part of the path. Their r²SCAN+rVV10 barriers and other energies differed by a mean 0.018 eV (under 2%), and by at most 0.05 eV but for two reaction energies (0.13 and 0.28 eV), whose searches probably found different products. The other 2 weren't compared. RPBE has no dispersion term, so can put a state that dispersion binds, as it does a large adsorbed molecule, far too high. The methods' agreement is therefore also counted without it. A value “on a cluster” is a hybrid's on the slab, corrected to the named method on a cluster that is cut from it, and so isn't independent of that hybrid's."], "members": [{"member": "HF", "note": "Its own record lists a doubt. The bond may stay as a dative one, so this is an addition across it. It's to the lowest product found. The path's own is +0.33 eV in r²SCAN+rVV10. ", "r²SCAN+rVV10": 0.21, "HSE06-D3(BJ)": 0.4, "rev-vdW-DF2": 0.3, "RPBE": 0.84}, {"member": "H₂O", "note": "Its own record lists a doubt. The bond may stay as a dative one, so this is an addition across it.", "r²SCAN+rVV10": 0.89, "CCSD(T) on a cluster": 1.03, "HSE06-D3(BJ)": 1.02, "rev-vdW-DF2": 0.91, "RPBE": 1.66, "ωB97M-V on a cluster": 0.99}], "agreement": {"margin": 0.03, "all methods but RPBE and CCSD(T) on a cluster and ωB97M-V on a cluster": {"on_each_member's_sign": {"agree": 2, "disagree": 0}, "on_each_pair's_order": {"agree": 1, "disagree": 0}}, "all methods": {"on_each_member's_sign": {"agree": 2, "disagree": 0}, "on_each_pair's_order": {"agree": 1, "disagree": 0}}, "HSE06-D3(BJ) against r²SCAN+rVV10": {"on_each_member's_sign": {"agree": 2, "disagree": 0}, "on_each_pair's_order": {"agree": 1, "disagree": 0}, "mean_difference": 0.16, "mean_absolute_difference_as_percent_of_the_mean_size": 29.1, "mean_absolute_difference_in_changes_between_members_as_percent_of_their_mean_size": 8.8}, "rev-vdW-DF2 against r²SCAN+rVV10": {"on_each_member's_sign": {"agree": 2, "disagree": 0}, "on_each_pair's_order": {"agree": 1, "disagree": 0}, "mean_difference": 0.055, "mean_absolute_difference_as_percent_of_the_mean_size": 10.0, "mean_absolute_difference_in_changes_between_members_as_percent_of_their_mean_size": 10.3}, "RPBE against r²SCAN+rVV10": {"on_each_member's_sign": {"agree": 2, "disagree": 0}, "on_each_pair's_order": {"agree": 1, "disagree": 0}, "mean_difference": 0.7, "mean_absolute_difference_as_percent_of_the_mean_size": 127.3, "mean_absolute_difference_in_changes_between_members_as_percent_of_their_mean_size": 20.6}}}]}